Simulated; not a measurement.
{"formula": "MgAl2O4", "space_group": "Cmcm", "property": "point defect", "of": {"defect": "interstitial H"}, "method": {"name": "r²SCAN supercell at one k-point, searched from several starting structures in PBEsol, corrected for its size, and set against HSE06's band edges", "program": "VASP 6.6.1, with our DFT code for the band edges and the permittivity, and pydefect 0.10.1 for the correction", "known_error": "Hydrogen's levels were 0.07 eV from measured ones on average in eight semiconductors, though in wide gaps it came out deep where a shallow state is also seen; formation energies were 0.5 eV off for Schottky and Frenkel pairs, nearly all in halides, and a like calculation of neutral oxygen vacancies was 0.8 eV off."}, "notes": ["Charges from +1 to −1 were calculated, in a supercell of 112 atoms whose images lie 10.7 Å apart. There, at one mean-value k-point, away from Γ, VASP relaxed eleven defect structures with PBEsol, and then, with r²SCAN, the best at each charge that the defect held. A relaxation stops, often at its first step in the second functional, once it is predicted to gain under 4 meV more in the first or 8 meV in the second, and that gain is counted. One that runs out of steps may have up to 50 meV left. The size correction (after Kumagai and Oba) uses a static permittivity of 11.5 to 18.4 by axis.", "Only its likeliest places were calculated, so a lower one may have been missed. Only the nearest neighbours are listed, so longer bonds may be left out. HSE06 often makes so wide a gap too narrow, by a few tenths of an eV or, in the widest, by over 2 eV, so levels may lie further from one edge or both than is given, and one just inside the true gap may be missed. The edges' error also passes into the formation energies of charged states, and of those with a shallow or localised carrier.", "The remaining notes are on the crystal's structure and ground state.", "The gap in r²SCAN is typically 20 to 30% too narrow, by our tests."], "caution": "Some of these results are doubtful; see the notes after them.", "values": {"host_band_gap_eV": 7.12, "stable_charges": [1, -1], "further_charges_may_be_stable": true, "transition_levels": [{"charges": "+1/-1", "above_valence_band_eV": 5.31, "below_conduction_band_eV": 1.8}], "formation_energy_with_fermi_level_at_valence_band_top_eV": {"+1": -1.69, "-1": 8.94}, "formation_energy_with_fermi_level_in_mid_gap_eV": 1.87, "growth_for_these_energies": {"favours_the_defect": "most", "chemical_potentials_from_elements_at_0_K_eV": {"H": -0.71}, "in_equilibrium_with": ["H₂ gas at 1000 K and 1 bar"]}}, "structure": {"cell": {"a": 2.775, "b": 9.17, "c": 9.372}, "sites": [["Mg", "4c", 0, 0.1113, 0.25], ["Al", "8f", 0, 0.3656, 0.0731], ["O", "4a", 0, 0, 0], ["O", "4c", 0, 0.4518, 0.25], ["O", "8f", 0, 0.2699, 0.6101]], "relaxed_in": "r²SCAN", "starting_structure": "a calculated one from the Open Quantum Materials Database"}, "ground_state": {"method": "r²SCAN", "program": "our DFT code", "energy_above_hull_meV_per_atom": 97, "magnetic_order": "none"}, "notes_on_the_results": {"notes": ["Aligned by the mean electrostatic potential, HSE06's valence-band top lies 0.93 eV below r²SCAN's, and its conduction-band bottom 0.04 eV above r²SCAN's, whose gap is 6.15 eV with the supercell's settings. Unless it is said below, a deep level stays put while those edges move, so its depth changes by that edge's shift.", "The level (+1/−1) is where those two charges cross, but the charge 0 may be stable between them, since the search for a trapped electron found only one that has at most a quarter of its orbital on any one atom, and whose depth this method can't give. The charge of −1 may not be stable at all, since the state at a charge of 0 may lie lower.", "At a charge of +1, it has 1 O at 1.08 Å. At a charge of −1, it has 1 Mg at 1.61 Å and 2 Al at 1.63 to 1.67 Å.", "These further numbers aren't settled. A state at a charge of 0 isn't counted, since a carrier might trap itself more deeply. If it is counted, then by r²SCAN's own states, at +1, 0 and −1, the metastable (+1/0) lies 0.50 eV below the conduction-band bottom. At a charge of 0 the search for a trapped electron found one that is bound by 0.18 eV, but only 22% of it lies on its leading atom. The distortion that traps the electron costs 2.87 eV, so that its light would peak at 4.08 eV.", "H₂ is taken as no richer than at 1000 K and 1 bar, and all else is at 0 K. Steam and hydrogen's other gaseous compounds are counted only as solids at 0 K, so in a crystal that hydrogen reduces easily the true formation energy is higher. With the Fermi level less than 1.69 eV above the valence-band top its energy is below zero, so it would form until it had pushed the Fermi level back.", "The remaining notes are on the crystal's structure and ground state.", "The crystal lies 97 meV per atom above another structure of this formula, a measured one (COD 9005807) in space group Fd-3m."]}, "run_times": {"this_property": ["Our DFT code, r²SCAN single point (14 atoms, 80 k-points): 6 s on 4 vCPUs (AMD EPYC).", "Our DFT code, HSE06 single point with band energies (14 atoms, 40 k-points, bands at 3 k-points): 22 s on 16 vCPUs (AMD EPYC).", "Our DFT code, r²SCAN single point with band energies (14 atoms, 225 k-points, bands at 4 k-points): 14 s on 4 vCPUs (Intel Xeon).", "Our DFT code, r²SCAN DFPT Γ-point phonons, permittivity and Born charges with their ground state (14 atoms, 80 k-points, further k-points of its own for the field's response): 14 s on 16 vCPUs (AMD EPYC).", "pydefect, finite-size charge corrections, 15 runs: 2 to 3 s each on 4 vCPUs (Intel Xeon), summing to 31 s.", "Its runs, timed or not, include those on the perfect crystal, and any on an element, but not those behind its hull of competing phases."]}}